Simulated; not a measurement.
{"material": "Pm-3m Ti₃AlN(110) on Pm-3n Mo₃Si(110)", "family": "joints between two conductors", "design": {"substrate": "Mo3Si", "film": "Ti3AlN", "fit": 1}, "method": "One abrupt interface between two stoichiometric slabs in vacuum, at 0 K, with the film strained to the substrate. Indices are on the axes of each space group's standard setting. Each crystal was relaxed beforehand in r²SCAN+rVV10 in VASP. The learned potential PET-MAD ranked its faces and endings, and with D3 chose the arrangement, and but for magnetic metals and some other magnets set the film's thinning and inner displacements and each slab's far face, which DFT holds as they are. r²SCAN+rVV10 in our DFT code (PAW, 480 eV, dipole correction) relaxed up to 6 Å on each side of the interface, and the same atoms of each slab alone, for up to three pairs of endings. The values are those of the pair with the highest work of separation less the cost of its two cuts, which is the potential's less what the bare slabs gain in DFT.", "check_against_measurements": {"summary": "The works were compared with published values for 30 pairs. The 6 pairs of solid elements, whose values rest on estimated surface energies, were 0.27 J/m² off (root mean square), but the 24 of a metal on a carbide, nitride or boride, mostly measured as liquid drops and then raised by 28% (the median by which the solid metals' calculated surface energies exceed their liquids' measured surface tensions), were 1.3 J/m² too high on average, and their differences hardly beat predicting none (1.15 against 1.26 J/m²). The work functions of 41 faces, nearly all of elements, were 0.31 eV off, and 0.11 eV too low on average. Works between other compounds, and the distance, are unchecked. About a fifth of the library was added after this comparison: most of its magnets, ordered alloys and semimetals, every crystal of over 24 atoms, and those with Pr, Nd or a noble gas.", "properties": {"work of separation": {"bar": "missed, with an error in a change of 1.18 J/m², against a bar of 0.45 and 1.44 for predicting no change", "least_change_taken_as_resolved": "1.45 J/m²"}, "contact potential": {"bar": "missed, with an error in a change of 0.41 eV, against a bar of 0.30 and 0.82 for predicting no change", "least_change_taken_as_resolved": "0.45 eV"}}}, "warnings": ["Nothing tests how far the two crystals would react in time, or whether this interface could be grown. Other faces, endings or oxygen contents can give very different values."], "substrate": {"formula": "Mo3Si", "space_group": "Pm-3n", "lattice_lengths_A": [4.884, 4.884, 4.884], "face": "(110)", "cells_in_the_ending": 1, "outer_planes_before_relaxing": "Mo₂, Mo₂ at 0.9 Å, Mo₂ at 1.7 Å, Si₂ at 2.6 Å", "on_the_relaxed_bare_face": "each element's outermost atom lies at a depth of 0.0 Å for Mo and 2.5 Å for Si", "bare_work_function_eV": 3.92}, "film": {"formula": "Ti3AlN", "space_group": "Pm-3m", "lattice_lengths_A": [4.11, 4.11, 4.11], "face": "(110)", "cells_in_the_ending": 1, "outer_planes_before_relaxing": "Ti₂, TiAlN at 1.5 Å, Ti₂ at 2.9 Å", "on_the_relaxed_bare_face": "each element's outermost atom lies at a depth of 0.0 Å for Ti, 1.4 Å for Al and 1.4 Å for N", "note": "The lattice lengths are the unstrained crystal's, and the bare levels the strained film's.", "bare_work_function_eV": 3.53}, "fit": "3 cells of Ti₃AlN(110) on 2 of Mo₃Si(110), with [1-11] along [1-10], in 67.5 Å² and 124 atoms; the film is strained by −3.0% and −3.0% in the plane and +3.1% along its normal", "values": {"work_of_separation_J_per_m2": 5.65, "shortest_distance_across_A": 2.53, "contact_potential_eV": -0.38}, "standard_errors": {}, "definitions": {"work_of_separation_J_per_m2": "The energy to part the interface into two relaxed slabs, with the film still strained.", "shortest_distance_across_A": "The shortest distance between an atom of the substrate and one of the film.", "contact_potential_eV": "The film's work function less the substrate's, on the bare faces that join."}, "search": ["the learned potential PET-MAD, with D3's dispersion, relaxed 80 placings of 9 pairs of endings, and has a work of separation of 6.02 J/m² for this one", "Mo₃Si ends, before relaxing and in one cell of its face, in Mo₂, Mo₂ at 0.9 Å, Mo₂ at 1.7 Å, Si₂ at 2.6 Å", "Ti₃AlN ends, before relaxing and in one cell of its face, in Ti₂, TiAlN at 1.5 Å, Ti₂ at 2.9 Å"], "other_endings": ["in the same DFT with Mo₃Si ending in Si₂, Mo₂ at 0.9 Å, Mo₂ at 1.7 Å, Mo₂ at 2.6 Å, which ranks 0.58 J/m² behind: contact potential −1.14 eV and work of separation 5.09 J/m², with a bare work function of 4.67 eV for Mo₃Si and Ti–Mo nearest across (its joined cell's furthest atom, of Ti, moved 0.82 Å)", "in the same DFT with Ti₃AlN ending in TiAlN, Ti₂ at 1.5 Å, TiAlN at 2.9 Å, which ranks 0.97 J/m² behind: contact potential −0.38 eV and work of separation 4.72 J/m², with a bare work function of 3.54 eV for Ti₃AlN and N–Mo nearest across (its joined cell's furthest atom, of Mo, moved 0.34 Å)"], "bonding": "shortest distance across 2.53 Å (Ti–Mo, the film's atom first); contacts within 1.17 times their covalent radii and 0.7 Å of both atoms' shortest: Ti–Mo 43.0 per nm² at 2.53–3.28 Å, Al–Mo 3.0 per nm² at 2.74 Å", "structure": {"cell_A": [[0.0, 6.908, 0.0], [-9.769, 0.0, 0.0], [0.0, 0.0, 38.4]], "symbols": "Si Si Mo Mo Mo Mo Mo Mo Si Si Mo Mo Mo Mo Mo Mo Si Si Mo Mo Mo Mo Mo Mo Si Si Mo Mo Mo Mo Mo Mo Si Si Mo Mo Mo Mo Mo Mo Si Si Mo Mo Mo Mo Mo Mo Si Si Mo Mo Mo Mo Mo Mo Si Si Mo Mo Mo Mo Mo Mo Ti Al N Ti Ti Ti Al N Ti Ti Ti Al N Ti Ti Ti Al N Ti Ti Ti Al N Ti Ti Ti Al N Ti Ti Ti Al N Ti Ti Ti Al N Ti Ti Ti Al N Ti Ti Ti Al N Ti Ti Ti Al N Ti Ti Ti Al N Ti Ti", "substrate_atoms": 64, "positions_from_the_learned_potential_A": [[-4.88, 6.84, 6.89], [-2.44, 3.53, 6.9], [-2.44, 6.15, 7.48], [-4.88, 4.21, 7.47], [-3.66, 1.73, 8.42], [-1.22, 1.73, 8.42], [-2.44, 4.4, 9.27], [-4.88, 5.96, 9.27], [-4.88, 3.45, 10.1], [-2.44, 0.01, 10.1], [-2.44, 2.59, 10.96], [-4.88, 0.87, 10.96], [-3.66, 5.18, 11.83], [-1.22, 5.18, 11.83], [-2.44, 0.86, 12.69], [-4.88, 2.59, 12.69], [-4.88, 0.0, 13.56], [-2.44, 3.45, 13.56], [-2.44, 6.04, 14.41], [-4.89, 4.32, 14.41], [-3.67, 1.73, 15.25], [-1.22, 1.73, 15.27], [-2.45, 4.3, 16.12], [-4.88, 6.06, 16.12], [-4.87, 3.42, 16.92], [-2.45, 0.04, 16.93], [-2.47, 2.57, 17.88], [-4.86, 0.89, 17.88], [-3.66, 5.19, 18.68], [-1.23, 5.21, 18.52], [-2.25, 0.64, 19.48], [-5.05, 2.82, 19.48], [-9.76, 6.84, 6.89], [-7.32, 3.53, 6.9], [-7.32, 6.15, 7.48], [-9.76, 4.21, 7.47], [-8.54, 1.73, 8.42], [-6.1, 1.73, 8.42], [-7.32, 4.4, 9.27], [-9.77, 5.96, 9.27], [-9.77, 3.45, 10.1], [-7.32, 0.01, 10.1], [-7.32, 2.59, 10.96], [-9.77, 0.87, 10.96], [-8.55, 5.18, 11.83], [-6.11, 5.18, 11.83], [-7.33, 0.86, 12.69], [0.0, 2.59, 12.69], [0.0, 0.0, 13.56], [-7.33, 3.45, 13.56], [-7.33, 6.04, 14.42], [-0.0, 4.32, 14.42], [-8.55, 1.73, 15.26], [-6.11, 1.72, 15.27], [-7.34, 4.29, 16.15], [-9.75, 6.07, 16.14], [-9.74, 3.44, 16.99], [-7.36, 0.02, 16.99], [-7.35, 2.5, 17.92], [-9.75, 0.95, 17.91], [-8.55, 5.19, 18.8], [-6.12, 5.13, 18.51], [-7.03, 0.54, 19.62], [-0.28, 2.91, 19.63], [-0.36, 2.92, 31.51], [-1.99, 0.62, 31.12], [-1.99, 4.08, 31.26], [-2.82, 2.9, 29.88], [-1.17, 5.25, 29.87], [-2.0, 0.62, 28.26], [-0.36, 2.93, 28.32], [-3.62, 1.78, 28.34], [-1.18, 5.23, 26.84], [-2.81, 2.92, 26.83], [-0.37, 2.91, 25.33], [-1.99, 0.62, 25.33], [-1.98, 4.09, 25.35], [-2.81, 2.96, 23.87], [-1.16, 5.24, 23.85], [-1.95, 0.7, 22.36], [-0.36, 2.96, 22.37], [-3.62, 1.79, 22.39], [-1.41, 5.28, 21.0], [-2.92, 3.04, 20.84], [-3.62, 5.23, 31.51], [-5.25, 2.93, 31.12], [-5.24, 6.38, 31.26], [-6.08, 5.21, 29.88], [-4.42, 0.64, 29.87], [-5.25, 2.93, 28.26], [-3.62, 5.23, 28.32], [-6.88, 4.08, 28.34], [-4.44, 0.62, 26.84], [-6.06, 5.23, 26.83], [-3.62, 5.23, 25.42], [-5.25, 2.93, 25.34], [-5.26, 6.37, 25.35], [-6.09, 5.22, 23.85], [-4.41, 0.6, 23.87], [-5.3, 2.85, 22.41], [-3.62, 5.23, 22.57], [-6.9, 4.06, 22.34], [-4.38, 0.53, 20.87], [-5.82, 5.12, 20.98], [-6.88, 0.62, 31.51], [-8.51, 5.23, 31.12], [-8.5, 1.77, 31.26], [-9.33, 0.6, 29.88], [-7.68, 2.95, 29.87], [-8.51, 5.23, 28.26], [-6.88, 0.62, 28.32], [-0.36, 6.38, 28.34], [-7.69, 2.93, 26.84], [-9.32, 0.62, 26.83], [-6.87, 0.64, 25.33], [-8.5, 5.23, 25.33], [-8.5, 1.78, 25.33], [-9.27, 0.61, 23.82], [-7.74, 2.95, 23.83], [-8.51, 5.23, 22.09], [-6.89, 0.58, 22.35], [-0.34, 6.39, 22.35], [-7.61, 2.93, 20.76], [-9.43, 0.58, 20.75]], "relaxed_positions_A": [[-4.88, 6.84, 6.89], [-2.44, 3.53, 6.9], [-2.44, 6.15, 7.48], [-4.88, 4.21, 7.47], [-3.66, 1.73, 8.42], [-1.22, 1.73, 8.42], [-2.44, 4.4, 9.27], [-4.88, 5.96, 9.27], [-4.88, 3.45, 10.1], [-2.44, 0.01, 10.1], [-2.44, 2.59, 10.96], [-4.88, 0.87, 10.96], [-3.66, 5.18, 11.83], [-1.22, 5.18, 11.83], [-2.44, 0.86, 12.69], [-4.88, 2.59, 12.69], [-4.88, 0.0, 13.56], [-2.44, 3.45, 13.56], [-2.44, 6.04, 14.41], [-4.89, 4.32, 14.41], [-3.66, 1.73, 15.26], [-1.21, 1.74, 15.26], [-2.45, 4.29, 16.14], [-4.87, 6.07, 16.14], [-4.88, 3.41, 16.95], [-2.45, 0.04, 16.95], [-2.45, 2.57, 17.93], [-4.88, 0.89, 17.94], [-3.66, 5.18, 18.67], [-1.23, 5.23, 18.52], [-2.33, 0.66, 19.56], [-4.98, 2.81, 19.56], [-9.76, 6.84, 6.89], [-7.32, 3.53, 6.9], [-7.32, 6.15, 7.48], [-9.76, 4.21, 7.47], [-8.54, 1.73, 8.42], [-6.1, 1.73, 8.42], [-7.32, 4.4, 9.27], [-9.77, 5.96, 9.27], [-9.77, 3.45, 10.1], [-7.32, 0.01, 10.1], [-7.32, 2.59, 10.96], [-9.77, 0.87, 10.96], [-8.55, 5.18, 11.83], [-6.11, 5.18, 11.83], [-7.33, 0.86, 12.69], [0.0, 2.59, 12.69], [0.0, 0.0, 13.56], [-7.33, 3.45, 13.56], [-7.33, 6.04, 14.43], [0.01, 4.32, 14.43], [-8.55, 1.73, 15.26], [-6.11, 1.72, 15.26], [-7.34, 4.26, 16.16], [-9.76, 6.1, 16.16], [-9.74, 3.44, 16.99], [-7.35, 0.01, 17.0], [-7.32, 2.49, 17.94], [-9.77, 0.97, 17.94], [-8.55, 5.19, 18.75], [-6.1, 5.13, 18.52], [-7.15, 0.49, 19.67], [-0.16, 2.99, 19.67], [-0.38, 2.9, 31.62], [-2.01, 0.6, 31.23], [-2.0, 4.06, 31.37], [-2.84, 2.88, 29.99], [-1.18, 5.23, 29.99], [-2.01, 0.6, 28.37], [-0.38, 2.91, 28.43], [-3.64, 1.76, 28.45], [-1.19, 5.21, 26.95], [-2.82, 2.91, 26.94], [-0.38, 2.87, 25.43], [-1.99, 0.59, 25.45], [-1.98, 4.07, 25.45], [-2.82, 2.92, 24.0], [-1.12, 5.19, 23.94], [-1.99, 0.63, 22.6], [-0.35, 2.92, 22.4], [-3.63, 1.76, 22.51], [-1.55, 5.34, 21.04], [-2.82, 2.96, 21.01], [-3.63, 5.21, 31.62], [-5.27, 2.91, 31.23], [-5.26, 6.36, 31.37], [-6.09, 5.19, 29.99], [-4.44, 0.62, 29.99], [-5.27, 2.91, 28.37], [-3.64, 5.21, 28.43], [-6.89, 4.06, 28.45], [-4.45, 0.6, 26.95], [-6.08, 5.21, 26.94], [-3.63, 5.21, 25.5], [-5.28, 2.93, 25.45], [-5.29, 6.35, 25.45], [-6.15, 5.25, 23.93], [-4.44, 0.6, 24.01], [-5.28, 2.89, 22.6], [-3.63, 5.22, 22.68], [-6.91, 4.1, 22.38], [-4.46, 0.56, 21.03], [-5.71, 5.06, 21.02], [-6.89, 0.6, 31.62], [-8.52, 5.21, 31.23], [-8.51, 1.75, 31.37], [-9.35, 0.58, 29.99], [-7.69, 2.93, 29.99], [-8.52, 5.21, 28.37], [-6.89, 0.6, 28.43], [-0.38, 6.36, 28.45], [-7.71, 2.91, 26.95], [-9.34, 0.6, 26.94], [-6.89, 0.65, 25.43], [-8.52, 5.21, 25.47], [-8.52, 1.76, 25.39], [-9.25, 0.53, 23.89], [-7.78, 2.99, 23.9], [-8.52, 5.21, 21.96], [-6.91, 0.59, 22.4], [-0.35, 6.32, 22.38], [-7.51, 2.86, 20.81], [-9.54, 0.63, 20.8]], "largest_force_eV_per_A": 0.019}, "run_times": ["structure search with the learned potential PET-MAD and D3 (124 atoms): 608 s on 16 vCPUs (AMD EPYC).", "r²SCAN+rVV10 relaxation of a slab in our DFT code, 7 runs (60 to 124 atoms): 51 to 771 s each on 16 vCPUs (AMD EPYC, Intel Xeon).", "r²SCAN+rVV10 single point of a slab in our DFT code, 7 runs (60 to 124 atoms): 62 to 352 s each on 16 vCPUs (AMD EPYC, Intel Xeon)."]}